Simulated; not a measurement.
{"formula": "ScCrPoO6", "space_group": "P-31c", "property": "magnetic ground state among collinear orders", "method": {"name": "r²SCAN", "program": "dft", "known_error": "On insulators without a U in our tests, it told rightly whether a magnet has a net moment or is an antiferromagnet in 124 of 135, missed measured ordered moments by 0.4 μB on average, and gave an order to 9 of 22 that really have none."}, "notes": ["The moments are spins alone, and a site's is that within a sphere whose radius is about 0.4 of its atom's shortest bond.", "The values with spin–orbit coupling rest on a further run, with no atom moved and the spins started along c. All the others leave it out.", "Nearly all the compounds of Po from which the hull is built are copies of like elements' compounds, so a missing competing phase is likelier than usual.", "Without spin–orbit coupling, the gap in r²SCAN of a compound of Pb, Bi or Po can be far wider than the real one, as it is in PbTe and Bi₂Te₃."], "caution": "Some of these results are doubtful; see the notes after them.", "values": {"magnetic_order": "antiferromagnetic", "kind_of_order_is_decided_in_this_method": true, "net_moment_μB_per_formula_unit": 0.0, "site_moments_μB": {"Cr": [2.02, -2.02], "O": [0.05, -0.05, 0.0]}, "with_spin_orbit": {"sizes_of_spin_moments_μB": {"Cr": 2.03}}, "without_it_on_the_same_k_points": {"sizes_of_spin_moments_μB": {"Cr": 2.02}}, "list_of_orders": [{"order": "the ground state's order (spins opposed in 2/3 of the Cr–Cr pairs at 5.19 Å and 1/3 at 5.45 Å)", "energy_meV_per_magnetic_atom": -87}, {"order": "spins opposed in 2/3 of the Cr–Cr pairs at 5.19 Å and half at 5.45 Å", "energy_meV_per_magnetic_atom": -87}, {"order": "spins opposed in 2/3 of the Cr–Cr pairs at 5.19 Å and 2/3 at 5.45 Å", "energy_meV_per_magnetic_atom": -86}, {"order": "spins opposed in none of the Cr–Cr pairs at 5.19 Å and half at 5.45 Å", "energy_meV_per_magnetic_atom": 0.0}, {"order": "parallel spins", "energy_meV_per_magnetic_atom": 0}]}, "structure": {"cell": {"a": 5.203, "c": 9.029}, "sites": [["Sc", "2b", 0, 0, 0], ["Cr", "2c", "1/3", "2/3", 0.25], ["Po", "2d", "2/3", "1/3", 0.25], ["O", "12i", -0.0236, 0.3319, 0.6313]], "relaxed_in": "r²SCAN", "starting_structure": "a guess, made by putting other elements into another crystal's structure, with its cell estimated from like compounds, by learned potentials and a fit to DFT's volumes"}, "ground_state": {"method": "r²SCAN", "program": "dft", "energy_above_hull_meV_per_atom": 150}, "notes_on_the_results": {"notes": ["By their coarse meshes of k-points, the list's energies can be several meV off.", "Spins are opposed in 2/3 of the Cr–Cr pairs at 5.20 Å and in 1/3 at 5.42 Å. The spins form (100) layers 1.5 to 3.0 Å apart, two up and two down.", "This is the lowest state found from seven collinear starts. The list's distances and energies, per Cr, are from rougher runs with fewer k-points, on the structure relaxed from parallel spins. With the two compared states relaxed and with the full k-points, this state lies 118 meV per Cr below parallel spins. The list leaves out further states, from 0.0 up.", "By our own fit to the orders' energies, the Cr–Cr pairs at 5.19 Å favour opposed spins, yet this order has 1/3 of them parallel. So a non-collinear order, which this search leaves out, is likely to be lower.", "In its magnetic order, a distortion shifts atoms by up to 0.01 Å, which is averaged out in the structure that is given. Before that averaging, Cr has 6 O (2 at 1.92, 2 at 1.94 and 2 at 1.95 Å).", "The ground state's band edges weren't searched for again with spin–orbit coupling, so its gap with that may be too wide."]}}